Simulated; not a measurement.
{"formula": "Pu(HF2)F3", "space_group": "C2/c", "property": "orbital make-up of the electronic states", "method": {"name": "r²SCAN+rVV10, with Löwdin's projections of the states", "program": "our DFT code", "known_error": "In our tests on 61 crystals, our DFT code and VASP agreed within 0.05 eV on a centre and 1 point on a share nine times in ten, but another choice of orbitals often changes a share by 10 to 60% of itself, and typically moves a centre by 0.1 eV, or by 0.3 for an early metal's d and 0.7 for a metal's p."}, "notes": ["Our DFT code projects the states on free atoms' orbitals, made orthogonal by Löwdin's method, and our own script averages over energy, so counts and shares are approximate.", "A shell's centre is the mean energy of the middle 80% of its filled states, over all its element's atoms, and its marks are the means around their 10% and 90% points. Its count includes its share of the bonds, so a formally empty shell has one too.", "What a shell has below the lowest energy that is counted, as in the 2s bands of N, O and F, is left out, so its count can be short.", "Energies are from the valence-band top, and states are counted down to −12 eV. A shell may have gaps between its marks, so its centre is a mean and needn't be a level. Weight in a distant band can pull a mark far out, and the centre too.", "In reality the 5f states of Pu are much changed by spin–orbit coupling and by correlation, which are left out, so their figures are only a rough guide.", "The shares of the highest filled and the lowest empty state are means over any states that are degenerate with them. Those within 0.3 eV can differ, since a flatter band nearby can outweigh that state.", "The rest of the states lies in shells that aren't named, such as most elements' outer s, or in no orbital, as between the atoms. Most metals' empty p shells aren't projected on, so their neighbours' counts and shares take in part of that weight.", "The d shell of Pu is wide enough to take in part of the neighbours' states, so its weight in the filled states can be too high.", "The remaining notes are on the crystal's structure and ground state.", "A partly filled 5f shell has several states in r²SCAN, and a calculation can end in one that is up to 0.1 eV per atom above the lowest, with another gap and another ranking of the magnetic orders.", "r²SCAN puts the filled 5f levels of plutonium too high and the empty ones too low, so the real gap may be much wider than r²SCAN's, as it was by 1.5 to 2 eV in our tests of three dioxides.", "r²SCAN+rVV10 can choose the wrong magnetic order, or give one to a crystal that really has none."], "caution": "The crystal's structure or ground state is in some doubt; see the notes after the results.", "values": {"filled_shells": {"Pu 6d": {"electrons_per_atom": 1.1, "centre_eV": -4.58, "lower_mark_eV": -5.9, "upper_mark_eV": -3.4}, "Pu 5f": {"electrons_per_atom": 4.7, "centre_eV": -1.02, "lower_mark_eV": -4.0, "upper_mark_eV": -0.1}, "H 1s": {"electrons_per_atom": 0.3, "centre_eV": -8.3, "lower_mark_eV": -8.7, "upper_mark_eV": -7.8}, "F 2p": {"electrons_per_atom": 5.4, "centre_eV": -3.89, "lower_mark_eV": -5.7, "upper_mark_eV": -2.8}}, "shares_within_0.3_eV_of_the_valence_band_top_percent": {"Pu 5f": 85, "F 2p": 13, "the rest": 2}, "shares_within_0.3_eV_of_the_conduction_band_bottom_percent": {"Pu 5f": 88, "F 2p": 10, "the rest": 2}, "shares_of_the_highest_filled_state_percent": {"Pu 5f": 86, "F 2p": 12, "the rest": 2}, "shares_of_the_lowest_empty_state_percent": {"Pu 5f": 89, "F 2p": 9, "the rest": 2}}, "structure": {"cell": {"a": 7.234, "b": 6.722, "c": 8.554, "beta": 111.32}, "sites": [["Pu", "4c", 0.25, 0.25, 0], ["H", "4e", 0, 0.1626, 0.25], ["F", "4e", 0, 0.7617, 0.25], ["F", "8f", 0.0851, 0.1522, 0.1623], ["F", "8f", 0.1856, 0.4552, 0.5068]], "relaxed_in": "r²SCAN+rVV10", "starting_structure": "a calculated one from the Alexandria database"}, "ground_state": {"method": "r²SCAN+rVV10", "program": "our DFT code", "energy_above_hull_meV_per_atom": 145, "magnetic_order": "antiferromagnetic"}, "notes_on_the_results": {"notes": ["The remaining notes are on the crystal's structure and ground state.", "Started from a learned potential's guess instead, DFT relaxes the crystal into another form, with space group C2/m and 10.84 Å³ per atom, which is 80 meV per atom lower, and which the energy above the hull doesn't count.", "The ground state's moments on plutonium are the spins alone, without the orbital moments that spin–orbit coupling brings. The real moments on plutonium, and their order, may be quite different, or they may vanish."]}, "run_times": {"this_property": ["Our DFT code, r²SCAN+rVV10 single point with density of states (14 atoms, 144 k-points, 1,008-point k-mesh for the density of states, spin-polarised): 3.3 min on 16 vCPUs (Intel Xeon)."]}}